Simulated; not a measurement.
{"formula": "Y2MgCo2", "space_group": "Immm", "property": "relaxed structure and formation energy", "method": {"name": "r²SCAN", "program": "dft", "known_error": "On magnetic metals in our tests, it missed measured formation enthalpies by 0.08 eV per atom and volumes by 2% on average. Its competing phases and elements may have used any of our builds. Put on one zero, their energies agreed within 0.13 meV per atom in nine of ten, but about one magnetic run in fifty ended in another state."}, "notes": ["A learned potential took the relaxation's first steps, and DFT finished it. No distortion of lower symmetry was looked for, except any that an order of spins or orbitals brings, so the crystal may be unstable against one.", "The hull is built from a list of measured and predicted phases of these elements, in the same method. Most of those were relaxed by a learned potential and then loosely by DFT, which in a few left the potential's cell as it was.", "In our tests the cohesive energies of 22 transition metals missed by 0.4 eV per atom on average, and a compound carries its elements' errors in proportion.", "The states at the Fermi level are averaged over about 0.1 eV.", "The formation energy is relative to hcp Y (ferromagnetic in r²SCAN, unlike the real metal; the moments lower that metal by about 40 meV per Y atom), hcp Mg and ferromagnetic fcc Co (lower in r²SCAN than its usual form).", "r²SCAN puts the magnetic metals Cr, Fe and Co too low in energy beside many of their compounds, so one that has been made can seem unstable, most of all where that element is among its competing phases. In our tests, the formation energies of CoSb, Co₂P, Zr₂Co, HfCo₂, FeGe, FeSi and Cr₃Si lay about 0.1 to 0.2 eV per atom above measured ones, but those of Pt's alloys with Cr or Fe (CrPt₃, FePt, FePt₃ and Fe₃Pt) lay about as far below.", "r²SCAN can give a metal moments that are too large, or that the real one lacks, and can choose the wrong order."], "caution": "Some of these results are doubtful; see the notes after them.", "structure": {"cell": {"a": 4.242, "b": 5.686, "c": 8.379}, "sites": [["Y", "4i", 0, 0, 0.2942], ["Mg", "2b", 0, 0.5, 0.5], ["Co", "4g", 0, 0.3048, 0]], "relaxed_in": "r²SCAN", "before_relaxation": {"source": "a calculated one from the Open Quantum Materials Database", "space_group": "Immm", "cell": {"a": 4.195, "b": 5.659, "c": 8.252}, "sites": [["Y", "4i", 0, 0, 0.2917], ["Mg", "2b", 0, 0.5, 0.5], ["Co", "4g", 0, 0.3028, 0]]}}, "values": {"formation_energy_eV_per_atom": -0.059, "energy_above_hull_meV_per_atom": 66, "cohesive_energy_eV_per_atom": 3.94, "band_gap_eV": 0.0, "states_at_fermi_level_per_eV_per_atom": 0.55, "unenhanced_sommerfeld_coefficient_mJ_per_K2_per_mol_of_atoms": 1.3, "density_g_per_cm3": 5.26, "volume_Å3_per_atom": 20.21, "magnetic_order": "antiferromagnetic", "kind_of_order_is_decided_in_this_method": true, "net_moment_μB_per_formula_unit": 0.0, "dimensions_of_bonding": 3, "is_polar": false, "nearest_neighbours_Å": {"Co–Co": 2.22, "Mg–Co": 2.74, "Y–Co": 2.95}, "neighbours": {"Y": "6 Co (4 at 2.95 and 2 at 3.01 Å), 4 Mg (2 at 3.25 and 2 at 3.33 Å) and 5 Y (1 at 3.45 and 4 at 3.62 Å)", "Mg": "4 Co at 2.74 Å and 8 Y (4 at 3.25 and 4 at 3.33 Å)", "Co": "1 Co at 2.22 Å, 2 Mg at 2.74 Å and 6 Y (4 at 2.95 and 2 at 3.01 Å)"}, "lowest_mixture_of_other_formulas": [{"formula": "Y3Co8", "space_group": "Im-3m", "share_of_atoms": 0.44, "formation_energy_eV_per_atom": -0.14, "structure_is_by_analogy": true}, {"formula": "YMg", "space_group": "Pm-3m", "share_of_atoms": 0.4, "formation_energy_eV_per_atom": -0.112, "structure_is_from": "the Materials Project"}, {"formula": "YCo", "space_group": "R-3m", "share_of_atoms": 0.16, "formation_energy_eV_per_atom": -0.116, "structure_is_from": "the Materials Project"}], "energy_above_that_mixture_meV_per_atom": 66}, "notes_on_the_results": {"notes": ["Another structure of this formula, one built by analogy with a form of Y₂Co₂Cd, in space group Cmmm, lies 62 meV per atom below the crystal. That structure has a formation energy of −0.121 eV per atom and 21.7 Å³ per atom, and is listed with 5 atoms in its primitive cell. On its own mesh of k-points, that structure's gap is zero in r²SCAN.", "The relaxed crystal is itself among the listed phases, one from OQMD.", "In its magnetic order, a distortion strains the crystal by up to 0.8%, which is averaged out in the structure that is given."]}, "run_times": {"relaxation_and_ground_state": ["The learned potential PET-OMat, first guess at the structure, which DFT may not use (5 atoms): 14 s on 4 vCPUs (AMD EPYC).", "r²SCAN single point, 18 runs: from 5 s (5 atoms, 96 k-points, spin-polarised) to 1.7 min (20 atoms, 192 k-points, spin-polarised, light settings) on 4 vCPUs, summing to 11 min.", "r²SCAN relaxation, 2 runs (spin-polarised): 50 s (5 atoms, 576 k-points, 12 steps) and 94 s (10 atoms, 245 k-points, 6 steps) on 4 vCPUs.", "r²SCAN single point with band energies (10 atoms, 432 k-points, bands at 294 k-points, spin-polarised): 4.5 min on 4 vCPUs (Intel Xeon Platinum 8124M).", "Together these used 73 vCPU-minutes."]}}